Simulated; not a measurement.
{"formula": "Hf3Ir7Si4", "space_group": "C2/m", "property": "optical response and colour of a metal", "method": {"name": "r²SCAN", "program": "dft", "known_error": "In our tests on 21 metals, its reflectance near 633 nm missed the measured one by 4 percentage points in the median, but by 19 to 28 in copper, TiN and AuAl₂, and in an earlier test by 38 in VN."}, "notes": ["The spectrum is that of independent particles, without local fields or spin–orbit coupling. The free electrons' damping isn't calculated, but taken as 0.1 eV. The transitions between bands are smeared by 0.1 eV, and their lifetimes, which would smooth peaks and dips, are left out.", "A reflectance is a flat surface's at normal incidence, and the colour is that of its mirror reflection in daylight. They and ε are means over polarisations. The film is free-standing and has that mean ε, and the sunlight is AM1.5G. The sphere is far smaller than the wavelength, and a value for a range is a mean over photon energy.", "The lowest plasmon is taken as the first energy at which ε₁ rises through zero with an ε₂ under 2, or under 5 if that zero is sharp. The strongest peak of energy loss can lie far higher. Over 8 eV ε₁ often grazes zero, so the plasmon can be many eV wide, and another zero could have counted. Its energy hasn't been tested against measurement."], "values": {"unscreened_plasma_energy_of_free_electrons_eV": 2.88, "least_unscreened_plasma_energy_over_polarisations_eV": 2.44, "polarisation_of_plasmon_and_onset": "in the direction in which the crystal conducts best", "lowest_plasmon_eV": 23.56, "interband_onset_eV": null, "reflectance_percent": {"450 nm": 47, "550 nm": 49, "633 nm": 49, "650 nm": 49}, "permittivity_at_633_nm": {"ε1": 9.2, "ε2": 20}, "interband_ε2": {"0.5 eV": 46, "0.75 eV": 24, "1 eV": 25, "1.25 eV": 24, "1.5 eV": 22, "2 eV": 19, "3 eV": 17, "5 eV": 9.9}, "colour_CIELAB": {"L*": 75, "a*": 0, "b*": 1, "C*": 1}, "sunlight_absorbed_by_an_opaque_piece_percent": 49, "daylight_through_a_10_nm_film_percent": 23, "width_of_hyperbolic_range_eV": 0.0, "absorption_of_a_small_sphere_in_water_um2_per_um3": {"400 to 700 nm": 11, "700 to 1350 nm": 4.3}, "mean_interband_ε2_from_800_to_2500_nm": 26}, "structure": {"cell": {"a": 14.631, "b": 3.904, "c": 8.933, "beta": 123.55}, "sites": [["Hf", "2a", 0, 0, 0], ["Hf", "4i", 0.3281, 0, 0.3338], ["Ir", "2c", 0, 0, 0.5], ["Ir", "4i", 0.1645, 0, 0.4287], ["Ir", "4i", 0.3048, 0, 0.957], ["Ir", "4i", 0.4932, 0, 0.7222], ["Si", "4i", 0.1132, 0, 0.8346], ["Si", "4i", 0.3324, 0, 0.7273]], "relaxed_in": "r²SCAN", "starting_structure": "a guess, made by putting other elements into another crystal's structure, and relaxing or resizing it with learned potentials"}, "ground_state": {"method": "r²SCAN", "program": "dft", "energy_above_hull_meV_per_atom": 0, "magnetic_order": "none"}, "notes_on_the_results": {"notes": ["The free electrons' plasma energy is 2.88 eV (3.3 at 23° from c, 2.8 along b and 2.4 at 56° from a). The plasmon is given for light polarised in the direction in which the crystal conducts best. That polarisation's ε₁ first rises through zero at 0.83 eV, but with an ε₂ of 29 that is too damped to count as a plasmon. The lowest zero that is sharp, or has little loss, is the plasmon at 23.56 eV.", "For light polarised in the direction in which the crystal conducts best, the ε₂ of the transitions between bands is already over 1 at 0.3 eV, the lowest energy that is looked at, so no onset is given. A clear window, in which it stays under 1 just above the plasmon, is looked for only where the plasmon lies under 5 eV.", "At 633 nm, depending on the polarisation, the reflectance runs from 47 to 50%, a contrast of 3 points.", "The absorption of a small sphere of it in water has no strong, clear peak between 0.5 and 5 eV, but rises to 46 μm² per μm³ by 5 eV. The sphere's plasmon needs ε₁ near −3.5 and a small ε₂.", "From 6.62 eV to 8 eV, the highest that is looked at, ε₁ is negative for one polarisation and positive for another, and that is the widest of several such stretches. But to count as hyperbolic it has to be larger in size than ε₂ in both, and no such range is 0.05 eV wide. Within that stretch it comes nearest at 7.08 eV, where ε is −0.76 + 8.1i at 19° from c and 1.6 + 9.2i along b."]}, "run_times": {"this_property": ["r²SCAN single point with independent-particle optics (14 atoms, 288 k-points, 223 bands, k·p interpolation between the k-points): 82 s on 16 vCPUs (AMD EPYC)."]}}